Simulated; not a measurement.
{"formula": "SrCuGe2", "space_group": "Cmcm", "property": "plasma frequency and Fermi velocity", "method": {"name": "r²SCAN", "program": "The DFT code and BoltzTraP2 26.3.1", "known_error": "In our tests on 28 metals, its plasma frequencies missed the measured ones by 13% in the median and were mostly too high, most of all in the magnets Fe and FeSn, at 1.7 and 2.6 times the measured."}, "notes": ["BoltzTraP2 interpolated the bands from 4038 irreducible k-points. The sums over the Fermi surface are at 300 K, without spin–orbit coupling. The plasma frequency is Drude's, unscreened. All electrons are taken to have one mean free path λ, which isn't calculated. Correlations that make electrons heavier are left out."], "structure": {"cell": {"a": 4.441, "b": 17.873, "c": 4.163}, "sites": [["Sr", "4c", 0, 0.107, 0.25], ["Cu", "4c", 0, 0.3237, 0.25], ["Ge", "4c", 0, 0.4603, 0.25], ["Ge", "4c", 0, 0.7507, 0.25]], "relaxed_in": "r²SCAN", "starting_structure": "a calculated one from the Open Quantum Materials Database"}, "values": {"plasma_frequency_eV": 4.59, "rms_fermi_velocity_1e5_m_per_s": 7.14, "resistivity_times_mean_free_path_1e-16_ohm_m2": 17.8, "lowest_plasma_frequency_eV": 2.76, "highest_plasma_frequency_eV": 5.63, "resistivity_times_mean_free_path_along_best_axis_1e-16_ohm_m2": 12.1, "resistivity_times_mean_free_path_along_worst_axis_1e-16_ohm_m2": 42.7}, "ground_state": {"method": "r²SCAN", "program": "dft", "energy_above_hull_meV_per_atom": 17, "magnetic_order": "none"}, "notes_on_the_results": {"notes": ["The plasma frequency is 5.63 eV along c, 4.88 along a and 2.76 along b, with a root mean square of 4.59. On their own k-mesh, these sums have 0.33 states per eV and atom at the Fermi level.", "The resistivity times λ is 12.1 × 10⁻¹⁶ Ω m² along c, 16.0 along a and 42.7 along b, with a harmonic mean of 17.8."]}, "run_times": {"this_property": ["r²SCAN single point with band energies (8 atoms, 270 k-points, bands at 88 k-points): 22 s on 4 vCPUs (AMD EPYC).", "r²SCAN single point with band energies, 10 runs (8 atoms, 270 k-points): from 8 s (bands at 216 k-points) to 25 s (bands at 1,346 k-points) on 16 vCPUs (AMD EPYC), summing to 2.7 min.", "BoltzTraP2, band interpolation and Boltzmann transport, 4 runs (8 atoms): from 7 s (4 bands, 88 irreducible k-points) to 15 s (6 bands, 1,454 irreducible k-points) on 4 vCPUs (Intel Xeon), summing to 41 s.", "BoltzTraP2, band interpolation and Boltzmann transport (8 atoms, 6 bands, 4,038 irreducible k-points): 50 s on 32 vCPUs (AMD EPYC).", "Together these used 74 vCPU-minutes."]}}